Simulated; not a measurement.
{"material": "Ti3AuH3", "space_group": "Pm-3n (223)", "method": "Plane-wave PAW DFT in our DFT code, on a perfect, fully ordered crystal, which may really be disordered, or stable only at another pressure or temperature. The main method, r²SCAN, relaxed it at 0 K within its space group, and searched its primitive cell for a lower electronic or magnetic state. Its Fermi surface is in r²SCAN, PBEsol, LAK (the meta-GGA of Lebeda, Aschebrock and Kümmel), HSE06 and r²SCAN with spin–orbit coupling, all from that structure and any moments, with no further search. Spin–orbit coupling is left out unless it's named. The interpolated bands were cut into sheets at a row of energies, for a thermal mean at 295 K, and Chambers's formula was summed over the electrons' semiclassical orbits on them, without magnetic breakdown. Except in any section on phonons, the scattering isn't calculated. Every state is assumed to have either the same mean free path λ or the same relaxation time, whose size then cancels from the weak-field Hall coefficient. In PBEsol and r²SCAN with spin–orbit coupling the sheets are the program's coarser ones, since the run with the usual ones failed. The Hall tensors for assumed scattering in PBEsol and r²SCAN with spin–orbit coupling, at 295 K, and any bands' parts of them, come instead from further runs, in which our own code summed the weak-field limit of Chambers's formula over the sheets' triangles, with no orbits. Those sheets were cut at the usual accuracy, though in PBEsol without the program's optional refinement.", "definitions": "The Hall tensor R is that of E = (R B) × J, and is negative for electrons. Its mean is a third of its trace. The Hall density is 1/|eR|, from that mean, and counts the carriers only for a single round pocket. ρλ is the resistivity times an equal path, and its mean is that of the mean conductivity. The Hall mobility is the size of the mean R over the mean resistivity, so in an anisotropic metal it mixes directions. It's left out where the anisotropy is extreme, or puts it above the mobility for every choice of axes. The ballistic conductance is per area of the named plane. x lies along a, y in the plane of a and b, and z at right angles to both.", "tests": "Our tests, as shares of a Hall tensor's largest component (or of 0.5e-10 m³/C, if that is more), for assumed scattering: in the main method, finer meshes and sheets moved about 4,000 metals' tensors at 0 K by a median 0.3%, about one in 100 by over 10%, and the worst by 56%. Our own sum over the triangles stands in for the orbits where the usual sheets failed, where ρλ differs over tenfold between directions, or where the tensors at 0 and 295 K lie very far apart. In PBEsol, VASP with BoltzTraP2 repeated 131 cells of up to 8 atoms within a median 2.5% for equal paths and 5% for equal times, though a tenth were over about 20% off, and the worst 73%. The finer settings moved the mean transverse magnetoresistance at 100 T nm by a median 0.3% of itself and up to 20%, where it's over 0.001%. HSE06's k-mesh is twice as coarse as the others', and neither it nor the phonons' meshes were tested.", "lab_check": "Our Hall coefficients missed their lab check, which was fixed beforehand for equal paths. In 15 nonmagnetic compounds at room temperature, two of them silicides and none an aluminide, the main method's differed from the measured ones by a median 59%, with one sign wrong, and 5 of 14 elements' signs were wrong too. For equal times the compounds' differed by 57%, with no sign wrong. With the phonons' own scattering they differed by 39%, with no sign wrong, in the 14 that gave a value. Most of the measurements are of films or were read off figures, and three doubtful ones were left out. Other studies of three of our worst misses, which we looked for only afterwards, differ from those used by up to tenfold and lie nearer to ours, so these figures may overstate our errors up to twofold.", "doubts": ["Some of these results are doubtful; see the notes after them."], "with_the_phonons'_scattering": "Its phonons weren't calculated, so its stability is unchecked too.", "Hall_coefficient_at_295_K_for_assumed_scattering_1e-10_m3_C": {"r²SCAN": {"equal_mean_free_paths": 3.63, "equal_relaxation_times": 7.43}, "PBEsol": {"equal_mean_free_paths": 3.08, "equal_relaxation_times": 5.03}, "LAK": {"equal_mean_free_paths": 3.68, "equal_relaxation_times": 7.81}, "HSE06": {"equal_mean_free_paths": 12.2, "equal_relaxation_times": 23.2}, "r²SCAN with spin–orbit coupling": {"equal_mean_free_paths": 3.67, "equal_relaxation_times": 7.48}}, "its_mean_for_equal_paths": {"sign": "All 5 methods with a value have it positive, though they share that assumption.", "range_across_methods_1e-10_m3_C": 9.12, "as_percent_of_their_mean_size": 170.0}, "from_that_mean": {"r²SCAN": {"sign": "as of holes", "Hall_density_1e22_per_cm3": 1.72, "Hall_density_per_atom": 0.18, "Hall_mobility_for_each_nm_of_path_cm2_V_s": 2.12}, "PBEsol": {"sign": "as of holes", "Hall_density_1e22_per_cm3": 2.03, "Hall_density_per_atom": 0.212, "Hall_mobility_for_each_nm_of_path_cm2_V_s": 2.05}, "LAK": {"sign": "as of holes", "Hall_density_1e22_per_cm3": 1.7, "Hall_density_per_atom": 0.177, "Hall_mobility_for_each_nm_of_path_cm2_V_s": 2.08}, "HSE06": {"sign": "as of holes", "Hall_density_1e22_per_cm3": 0.512, "Hall_density_per_atom": 0.0535, "Hall_mobility_for_each_nm_of_path_cm2_V_s": 3.93}, "r²SCAN with spin–orbit coupling": {"sign": "as of holes", "Hall_density_1e22_per_cm3": 1.7, "Hall_density_per_atom": 0.178, "Hall_mobility_for_each_nm_of_path_cm2_V_s": 2.1}}, "by_band_in_r²SCAN_for_equal_paths": {"about": "The bands near the Fermi level, upwards in energy, but for those with next to no part. Two that a screw axis sticks together on a face of the zone count as one.", "bands": [{"percent_of_the_conductivity": 1.8, "part_of_the_mean_Hall_coefficient_1e-10_m3_C": 0.737}, {"percent_of_the_conductivity": 25.6, "part_of_the_mean_Hall_coefficient_1e-10_m3_C": 2.64}, {"percent_of_the_conductivity": 38.5, "part_of_the_mean_Hall_coefficient_1e-10_m3_C": 2.14}, {"percent_of_the_conductivity": 34.1, "part_of_the_mean_Hall_coefficient_1e-10_m3_C": -1.89}]}, "magnetoresistance": {"about": "The rise of the resistivity in a field, in % and to no finer than 0.001, for equal paths. It depends only on the field times the path. A mean is over fields and currents along x, y and z. These values have no lab check.", "transverse_mean": {"r²SCAN": {"100 T nm": 1.5, "1000 T nm": 39.0}, "PBEsol": {"100 T nm": 2.0, "1000 T nm": 39.0}, "LAK": {"100 T nm": 1.3, "1000 T nm": 37.0}, "HSE06": {"100 T nm": 1.2, "1000 T nm": 53.0}, "r²SCAN with spin–orbit coupling": {"100 T nm": 1.3, "1000 T nm": 38.0}}, "longitudinal_mean": {"r²SCAN": {"100 T nm": 0.29, "1000 T nm": 3.1}, "PBEsol": {"100 T nm": 0.42, "1000 T nm": 4.4}, "LAK": {"100 T nm": 0.26, "1000 T nm": 2.8}, "HSE06": {"100 T nm": 0.15, "1000 T nm": 1.3}, "r²SCAN with spin–orbit coupling": {"100 T nm": 0.2, "1000 T nm": 2.4}}}, "Fermi_surface": {"r²SCAN": {"rho_lambda_1e-16_ohm_m2": 17.1, "mean_speed_1e5_m_s": 3.8, "ballistic_conductance_1e15_S_m2": {"(001)": 0.43, "(110)": 0.431, "(111)": 0.451}}, "PBEsol": {"rho_lambda_1e-16_ohm_m2": 15.0, "mean_speed_1e5_m_s": 3.48, "ballistic_conductance_1e15_S_m2": {"(001)": 0.493, "(110)": 0.488, "(111)": 0.515}}, "LAK": {"rho_lambda_1e-16_ohm_m2": 17.7, "mean_speed_1e5_m_s": 3.89, "ballistic_conductance_1e15_S_m2": {"(001)": 0.413, "(110)": 0.416, "(111)": 0.435}}, "HSE06": {"rho_lambda_1e-16_ohm_m2": 31.0, "mean_speed_1e5_m_s": 4.8, "ballistic_conductance_1e15_S_m2": {"(001)": 0.233, "(110)": 0.242, "(111)": 0.247}}, "r²SCAN with spin–orbit coupling": {"rho_lambda_1e-16_ohm_m2": 17.5, "mean_speed_1e5_m_s": 3.71, "ballistic_conductance_1e15_S_m2": {"(001)": 0.423, "(110)": 0.422, "(111)": 0.44}}}, "at_0_K": {"Hall_coefficient_1e-10_m3_C": {"r²SCAN": {"equal_mean_free_paths": 5.78, "equal_relaxation_times": 8.78}}, "largest_change_of_a_component_with_finer_meshes_and_sheets_in_r²SCAN": {"equal_mean_free_paths": {"1e-10_m3_C": 0.007, "percent_of_the_largest_component": 0.1}, "equal_relaxation_times": {"1e-10_m3_C": 0.008, "percent_of_the_largest_component": 0.1}}}, "copper_calculated_likewise": {"Hall_coefficient_at_295_K_1e-10_m3_C": {"with_the_phonons'_scattering": {"r²SCAN": -0.399, "PBEsol": -0.389, "RPBE": -0.477}, "equal_mean_free_paths": {"r²SCAN": -0.357, "PBEsol": -0.358, "LAK": -0.35, "HSE06": -0.375}, "equal_relaxation_times": {"r²SCAN": -0.452, "PBEsol": -0.453, "LAK": -0.444, "HSE06": -0.472}}, "transverse_magnetoresistance_at_100_T_nm_percent": {"r²SCAN": 0.027, "PBEsol": 0.027, "LAK": 0.027, "HSE06": 0.028}}, "structure_in_r²SCAN": {"conventional_cell": {"lengths_A": [5.269, 5.269, 5.269], "angles_deg": [90.0, 90.0, 90.0]}, "primitive_vectors_A": [[5.269, 0.0, 0.0], [0.0, 5.269, 0.0], [0.0, 0.0, 5.269]], "fractional_sites": [["Ti", 0.25, 0.0, 0.5], ["Ti", 0.75, 0.0, 0.5], ["Ti", 0.5, 0.25, 0.0], ["Ti", 0.5, 0.75, 0.0], ["Ti", 0.0, 0.5, 0.25], ["Ti", 0.0, 0.5, 0.75], ["Au", 0.0, 0.0, 0.0], ["Au", 0.5, 0.5, 0.5], ["H", 0.25, 0.5, 0.0], ["H", 0.75, 0.5, 0.0], ["H", 0.0, 0.25, 0.5], ["H", 0.0, 0.75, 0.5], ["H", 0.5, 0.0, 0.25], ["H", 0.5, 0.0, 0.75]]}, "notes_on_the_results": {"doubts": ["In HSE06 the program warned of a possible lower state, with a gap or unpaired spins, though true metals can get that warning too. None was searched for."]}, "run_times": ["r²SCAN relaxation of the crystal, with a search for lower electronic states, in our DFT code (14 atoms): 50 s on 32 vCPUs (Intel Xeon).", "r²SCAN Fermi sheets at 295 K, with their orbits in a magnetic field, in our DFT code (14 atoms): 301 s on 16 vCPUs (Intel Xeon).", "r²SCAN Fermi sheets at 0 K, with their orbits in a magnetic field, in our DFT code, 2 runs (14 atoms): 30 to 37 s each on 16 vCPUs (Intel Xeon).", "PBEsol Fermi sheets at 295 K, with their orbits in a magnetic field, in our DFT code, in which at least one calculation stopped for want of memory: 118 s on 16 vCPUs (Intel Xeon).", "PBEsol Fermi sheets at 295 K, with their orbits in a magnetic field, in our DFT code (14 atoms): 23 s on 16 vCPUs (Intel Xeon).", "LAK Fermi sheets at 295 K, with their orbits in a magnetic field, in our DFT code (14 atoms): 150 s on 16 vCPUs (Intel Xeon).", "HSE06 Fermi sheets at 295 K, with their orbits in a magnetic field, in our DFT code (14 atoms): 76 s on 16 vCPUs (AMD EPYC).", "r²SCAN with spin–orbit coupling Fermi sheets at 295 K, with their orbits in a magnetic field, in our DFT code, in which at least one calculation stopped for want of memory: 105 s on 16 vCPUs (AMD EPYC).", "r²SCAN with spin–orbit coupling Fermi sheets at 295 K, with their orbits in a magnetic field, in our DFT code (14 atoms): 52 s on 16 vCPUs (AMD EPYC).", "PBEsol Fermi sheets at 295 K, for the sum over their triangles, in our DFT code (14 atoms): 38 s on 16 vCPUs (AMD EPYC).", "r²SCAN with spin–orbit coupling Fermi sheets at 295 K, for the sum over their triangles, in our DFT code, 2 runs (14 atoms): 230 to 352 s each on 16 vCPUs (Intel Xeon)."]}